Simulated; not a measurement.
{"formula": "Y2InBi", "space_group": "Cmcm", "property": "Bader charges", "method": {"name": "r²SCAN+rVV10, with Bader's analysis of the density", "program": "our DFT code", "known_error": "In our tests on over 100 crystals, our DFT code's and VASP's mean charges of an element differed by 0.01 e in the median, and by about 0.3 e at most, in perchlorates, where our DFT code's match a calculation with all the electrons."}, "notes": ["Sites are numbered by element in the order of the structure's list, and are given only where an element's atoms differ by 0.05 e or more.", "A Bader charge is not an oxidation state: in a salt it's usually smaller, and in an alloy it also counts how the atoms share the space.", "Our own script averages the atoms' charges, and gives any maximum of the density on a bond between two like atoms of a non-metal or metalloid to those atoms.", "Electrons between the atoms, as in an electride, count as an atom's unless the density has a maximum there.", "The values leave out spin–orbit coupling."], "values": {"mean_charges_e": {"Y": 1.63, "In": -1.5, "Bi": -1.77}, "charges_of_unlike_sites_e": {"Y1": 1.58, "Y2": 1.68}, "mean_basin_volumes_Å3": {"Y": 18.2, "In": 36.9, "Bi": 45.5}}, "structure": {"cell": {"a": 4.522, "b": 23.912, "c": 4.397}, "sites": [["Y", "4c", 0, 0.0612, 0.25], ["Y", "4c", 0, 0.3198, 0.25], ["In", "4c", 0, 0.4592, 0.25], ["Bi", "4c", 0, 0.1886, 0.25]], "relaxed_in": "r²SCAN+rVV10", "starting_structure": "a calculated one from the Alexandria database"}, "ground_state": {"method": "r²SCAN+rVV10", "program": "our DFT code", "energy_above_hull_meV_per_atom": 23, "magnetic_order": "none"}, "run_times": {"this_property": ["Our DFT code, r²SCAN+rVV10 single point with Bader charges (8 atoms, 495 k-points): 14 s on 16 vCPUs (AMD EPYC)."]}}